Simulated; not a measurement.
{"series": "CCCHCCF2*, on the clean faces of conductors", "what_changes": "the face", "about": "These values are gathered from the members' own records, and the series may have further members that aren't given here. A pair of members is compared in the methods that have both. The methods disagree on it if two put it in opposite orders, each by more than any stated margin, and it's otherwise too close to tell if one is within that margin. Signs are counted likewise. A percentage is null where the mean size is within the margin. Agreement between methods doesn't show that they're right.", "quantities": [{"quantity": "the energy of 5 CH4(g) + 2 HF(g) → CCCHCCF2* + 10.5 H2(g), in eV", "methods_and_checks": ["Plane-wave PAW DFT. rev-vdW-DF2 made the structures and vibrations, from starts that learned potentials proposed, and r²SCAN+rVV10, optB88-vdW and RPBE are single points on those structures. optB88-vdW is close kin to rev-vdW-DF2, so their agreement shows little, and RPBE has no dispersion, so it binds large fragments too weakly. A star marks what is adsorbed. Each fragment is alone in its cell on a clean face, where a film that grows is crowded and rough. Energies are electronic, with no zero-point energy unless they say so. Against 9 binding energies of H, O and small molecules on Ru, Rh and Ir, derived from measurements, the mean absolute error was 0.33 eV (29% of the mean size) in rev-vdW-DF2, 0.49 (43%) in r²SCAN+rVV10, 0.33 (29%) in optB88-vdW and 0.29 (25%) in RPBE. In rev-vdW-DF2, all of them were too strong. RPBE's error is mostly that of NH₃ and two alkanes, which it binds too weakly or not at all. In rev-vdW-DF2, 7 differences between them of over 0.2 eV (0.61 on average) were 25% off, and 100% had the right sign. So rev-vdW-DF2 missed our pass mark (0.2 eV and 25%, with differences under 50% off and 85% right in sign). Trends between faces are barely tested. No measured case had a halogen, a precursor or a large ligand, or was on Mo or a compound."], "members": [{"member": "θ-CuAl₂(001)", "rev-vdW-DF2": 7.92, "r²SCAN+rVV10": 8.71, "optB88-vdW": 7.67, "RPBE": 9.69}, {"member": "θ-CuAl₂(101)", "rev-vdW-DF2": 8.56, "r²SCAN+rVV10": 9.4, "optB88-vdW": 8.34, "RPBE": 10.27}], "agreement": {"margin": 0.05, "all methods but RPBE": {"on_each_member's_sign": {"agree": 2, "disagree": 0}, "on_each_pair's_order": {"agree": 1, "disagree": 0}}, "all methods": {"on_each_member's_sign": {"agree": 2, "disagree": 0}, "on_each_pair's_order": {"agree": 1, "disagree": 0}}, "r²SCAN+rVV10 against rev-vdW-DF2": {"on_each_member's_sign": {"agree": 2, "disagree": 0}, "on_each_pair's_order": {"agree": 1, "disagree": 0}, "mean_difference": 0.815, "mean_absolute_difference_as_percent_of_the_mean_size": 9.9, "mean_absolute_difference_in_changes_between_members_as_percent_of_their_mean_size": 7.8}, "optB88-vdW against rev-vdW-DF2": {"on_each_member's_sign": {"agree": 2, "disagree": 0}, "on_each_pair's_order": {"agree": 1, "disagree": 0}, "mean_difference": -0.235, "mean_absolute_difference_as_percent_of_the_mean_size": 2.9, "mean_absolute_difference_in_changes_between_members_as_percent_of_their_mean_size": 4.7}, "RPBE against rev-vdW-DF2": {"on_each_member's_sign": {"agree": 2, "disagree": 0}, "on_each_pair's_order": {"agree": 1, "disagree": 0}, "mean_difference": 1.74, "mean_absolute_difference_as_percent_of_the_mean_size": 21.1, "mean_absolute_difference_in_changes_between_members_as_percent_of_their_mean_size": 9.4}}}]}